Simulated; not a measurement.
{"material": "amorphous Sn₄₇In₄₀Ga₁₃ oxide", "nominal_atomic_percent": {"Ga": 4.75, "In": 14.63, "O": 63.44, "Sn": 17.18}, "how_its_cells_were_made": "The learned potential PET-MAD-S 1.6 cooled 6 melts of about 101 atoms (starting temperature 3300 to 3800 K) at 73 to 250 K/ps, with its pressure corrected to DFT's, to 45% of their starting temperature, and then to 300 K in a few ps. VASP, in r²SCAN+rVV10 without spin, then relaxed each glass's atoms and volume at 0 K. Springs kept the hot anions from pairing. So fast a quench leaves more disorder than a real glass has, and the composition may really crystallise or unmix.", "cell": "Number 4 of 6. One cell's values scatter about the glass's.", "atoms_in_the_cell": {"Ga": 4, "In": 14, "O": 61, "Sn": 17}, "structure": {"method": "A learned potential's quench, last relaxed in r²SCAN+rVV10 by our DFT code.", "cubic_cell_side_angstrom": 10.704, "positions_angstrom": {"Ga": [[6.19, 1.99, 6.53], [4.53, 4.29, 1.97], [0.14, 4.34, 6.32], [7.8, 4.9, 0.15]], "In": [[2.06, 6.34, 1.67], [0.93, 8.62, 7.69], [9.46, 2.3, 8.47], [10.36, 10.47, 3.24], [10.41, 3.31, 0.75], [6.21, 0.29, 9.21], [1.23, 1.0, 5.76], [5.84, 7.42, 1.85], [1.98, 1.82, 8.74], [8.15, 10.26, 6.57], [6.74, 10.13, 3.52], [1.57, 9.78, 0.44], [8.8, 9.54, 0.11], [3.18, 9.42, 3.67]], "O": [[9.81, 9.01, 6.72], [9.84, 8.42, 3.83], [4.45, 9.13, 5.44], [10.41, 10.11, 1.24], [9.45, 4.17, 7.56], [8.6, 6.07, 4.15], [7.36, 8.66, 5.29], [3.16, 3.04, 1.78], [5.97, 6.66, 3.77], [2.83, 8.12, 0.57], [8.7, 7.54, 10.2], [0.0, 2.0, 2.49], [10.43, 3.4, 4.76], [0.58, 2.31, 7.23], [3.04, 3.58, 9.0], [2.37, 4.95, 3.96], [3.86, 6.18, 5.71], [7.05, 5.51, 9.22], [0.15, 2.05, 9.89], [5.02, 1.84, 10.14], [5.43, 0.39, 7.28], [5.97, 7.74, 10.48], [9.76, 0.66, 5.2], [0.54, 6.47, 8.15], [0.74, 4.61, 1.98], [7.03, 0.91, 5.13], [5.61, 7.92, 7.58], [2.51, 0.76, 10.35], [2.47, 2.44, 4.72], [4.31, 5.75, 9.12], [7.57, 5.9, 1.69], [9.63, 5.01, 10.4], [8.32, 6.72, 7.24], [2.26, 0.02, 7.43], [7.71, 9.51, 8.68], [4.17, 6.01, 1.54], [2.84, 10.59, 1.99], [7.91, 1.29, 7.69], [1.47, 10.49, 4.2], [7.81, 3.35, 2.98], [7.75, 8.69, 1.98], [1.89, 8.44, 5.92], [5.87, 3.99, 0.64], [5.11, 9.13, 2.83], [0.08, 6.13, 5.54], [4.47, 9.7, 9.32], [0.32, 8.84, 9.66], [7.47, 0.42, 0.14], [8.3, 0.76, 2.83], [6.32, 5.52, 5.99], [7.59, 3.43, 5.62], [2.0, 4.69, 6.66], [5.55, 1.23, 2.21], [1.68, 5.77, 10.35], [8.3, 3.03, 0.21], [4.59, 2.89, 6.46], [2.93, 7.81, 8.22], [10.69, 7.18, 1.36], [2.24, 7.59, 3.33], [5.13, 4.01, 3.72], [6.45, 3.28, 8.17]], "Sn": [[4.0, 9.61, 7.34], [8.72, 2.18, 4.4], [9.02, 7.17, 2.44], [7.22, 1.95, 1.46], [10.57, 6.74, 10.05], [6.94, 4.88, 4.08], [3.86, 1.28, 1.06], [5.01, 3.8, 9.46], [9.22, 7.49, 5.55], [7.22, 7.56, 8.81], [3.69, 4.09, 5.27], [4.11, 7.75, 9.84], [5.57, 7.4, 5.61], [1.31, 3.27, 3.32], [2.37, 5.53, 8.48], [7.57, 4.78, 7.34], [1.98, 6.69, 5.07]]}}, "density": {"method": "The volume that VASP's r²SCAN+rVV10 gave after the learned potential's quench.", "known_error": "It was 4% from the measured density (root mean square) in 45 oxide glasses and dense films.", "g_per_cm3": 6.61}, "thermal_conductivity": {"method": "Calculated by the harmonic theory of Allen and Feldman, in r²SCAN+rVV10 without spin, by our plane-wave PAW DFT code. That relaxed the cell's atoms again at its volume, to 0.003 eV/Å, and found its force constants by perturbation theory, at 500 eV and Γ. They were interpolated to 4×4×4 wavevectors, with the long-ranged forces of the Born charges. A mode's diffusivity sums its couplings to the others by the heat flux, and we gave that sum's delta function a Gaussian's standard deviation of 1.1 meV, which is four spacings of the lower half of the modes. The modes have Bose–Einstein statistics, and the structure is frozen at every temperature. Anharmonicity, the long free paths of sound waves, any electrons' heat and a film's interfaces are left out.", "known_error": "It usually reads low, and it failed its check on films. For about 55 bulk oxide glasses at room temperature, it gave a median 0.8 of the measured value, and 0.65 to 1.1 for eight in ten. About a quarter of those were measured as diffusivities, which we multiplied by our own heat capacities. For 19 oxide and nitride films the median was 0.8 too, but that range was 0.5 to 1.6, and it predicted the changes between one laboratory's films no better than assuming none. In–Zn and In–Ga–Zn oxides read 0.45 to 0.75, and no oxide of Hf or Zr could be checked. Other temperatures are nearly unchecked, and the cold values can be much lower still, as Si₃N₄'s was at 100 K.", "cautions": ["Some of these results are doubtful; see the notes after them."], "at_300_k_w_per_m_k": 0.833, "along_x_y_and_z_at_300_k_w_per_m_k": [0.801, 0.831, 0.867], "by_temperature_w_per_m_k": {"100 K": 0.469, "150 K": 0.614, "200 K": 0.714, "250 K": 0.784, "300 K": 0.833, "400 K": 0.894, "500 K": 0.927, "600 K": 0.947}, "notes_on_the_results": {"cautions": ["In this cell, some interpolated modes away from Γ are imaginary, and are left out."]}}, "dielectric_response": {"method": "Perturbation theory in r²SCAN+rVV10 by our DFT code, on a shifted 2×2×2 mesh, with the ions' part from the harmonic modes at Γ. One soft mode can dominate that part in a cell.", "known_error": "These weren't themselves checked against measurements. In 356 oxide cells both constants were a median 2% above those of a method in VASP, whose static constant erred by about 25% against measured oxides. That one was 1.6 to 1.8 times too high for five of nine films with much La or Zr, and only 0.4 to 0.6 of the four highest measured constants, those of Nb₂O₅, SrTa₂O₆, LaLuO₃ and a bismuth borate.", "electronic_dielectric_constant": 4.34, "static_dielectric_constant": 17.1, "mean_born_charges_e": {"Ga": 3.16, "In": 3.33, "O": -2.1, "Sn": 4.03}}, "notes_on_the_results": {"remarks": ["1 of the 6 melts showed Bragg peaks at first, and ended amorphous only when cooled again, faster."]}, "run_times": ["r²SCAN+rVV10 relaxation, perturbation theory with a field and Allen–Feldman sums in our DFT code (96 atoms): 644 s on 16 vCPUs (AMD EPYC)."]}